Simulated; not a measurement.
{"material": "amorphous In₀.₈La₀.₂O₁.₅ on 4H-SiC", "family": "amorphous insulators on GaN and silicon carbide", "design": {"channel": "4H-SiC", "host": "In", "guest": "La", "share": 0.2, "nitrogen": 0}, "what": "one cell of amorphous In₀.₈La₀.₂O₁.₅", "formula": "In35La9O66", "method": "Quenched from the melt with the learned potential PET-MAD, which also gave the vibrations, and relaxed with its cell in r²SCAN (our DFT code). The gap with vibrations is from one snapshot, so its difference from the gap at rest is noisy. A gap is at Γ. It passes over one filled level for every 20 anions, and up to as many empty ones that are spread over fewer than ten atoms. The optical permittivity is from r²SCAN in VASP.", "check_against_measurements": {"summary": "Barriers for holes were compared with 18 photoemission values from three groups, mostly of simple oxides on GaN. A change of insulator within one group's values was 0.63 eV off, against 1.03 eV for predicting no change, but among the metal oxides alone it was hardly better than predicting no change. Barriers for electrons failed the same check (1.6 eV off, no better than no change), and oxynitrides, the interface's own dipole and the other properties are unchecked.", "properties": {"barrier for holes": {"bar": "missed, with an error in a change of 0.63 eV, where 0.5 was allowed and predicting no change gives 1.03", "least_change_taken_as_resolved": "0.65 eV"}}, "failed": {"barrier for electrons": "an error in a change of 1.63 eV, against a bar of 0.50 and 1.60 for predicting no change"}}, "known_limit": "Against 12 measured cases on GaN and SiC, ten of this method's conduction edges were within about 0.8 eV, as often high as low. MgO's was about 3 eV too low, and that of an oxide of Al and Ti 1.5 eV too high. So a change in the barrier for electrons between insulators was no better than predicting none.", "caveats": ["By our own rule, a cell is partly crystallised if its cations' strongest Bragg peak is over half a perfect crystal's. Glassy ones have 0.15 to 0.4 of it, and some lie between.", "The hybrid's gaps of these glasses can miss those of real films by about 2 eV either way. Silica's is 9.9 eV against a measured 8.9 (Afanas'ev and Stesmans, 2000), and MgO's barriers on GaN are 2.3 eV for holes and 0.1 for electrons, against a measured 1.2 and 2.8 (Supardan and colleagues, 2019)."], "quench_ps": 13.8, "partly_crystallised": false, "density_g_cm3": 6.478, "optical_permittivity_zz": 4.252, "gap_ev": {"r2scan": 1.847, "hse06": 2.775, "dielectric_dependent_pbe0": 3.368, "dielectric_dependent_pbe0_with_vibrations": 3.102}, "cations": {"In": {"anions_around": 5.286, "median_bond_angstrom": 2.144}, "La": {"anions_around": 7.0, "median_bond_angstrom": 2.495}}, "largest_force_left_ev_angstrom": 0.068, "structure_from_learned_potential": {"lattice_angstrom": [[11.72, 0.0, 0.0], [0.0, 11.72, 0.0], [0.0, 0.0, 11.72]], "sites_fractional": [["In", 0.6096, 0.4542, 0.886], ["O", 0.9427, 0.1077, 0.2131], ["O", 0.6486, 0.2977, 0.9392], ["La", 0.0611, 0.0118, 0.3663], ["O", 0.933, 0.6456, 0.3453], ["In", 0.9386, 0.6981, 0.5237], ["O", 0.351, 0.9663, 0.79], ["O", 0.4688, 0.5749, 0.3304], ["La", 0.6366, 0.1902, 0.7626], ["O", 0.8737, 0.7734, 0.6753], ["O", 0.0858, 0.863, 0.949], ["O", 0.3598, 0.525, 0.1133], ["O", 0.3092, 0.6988, 0.9501], ["In", 0.3024, 0.5172, 0.9357], ["O", 0.462, 0.5474, 0.8567], ["In", 0.4441, 0.5897, 0.6804], ["La", 0.9621, 0.008, 0.032], ["In", 0.5319, 0.5628, 0.1571], ["La", 0.2283, 0.0735, 0.6524], ["O", 0.3153, 0.2003, 0.7977], ["In", 0.8336, 0.7892, 0.3025], ["O", 0.4022, 0.388, 0.4923], ["O", 0.8552, 0.3988, 0.5705], ["La", 0.7772, 0.9373, 0.564], ["O", 0.5556, 0.9375, 0.511], ["In", 0.485, 0.9121, 0.6793], ["O", 0.0591, 0.8357, 0.4969], ["In", 0.0041, 0.842, 0.7772], ["O", 0.2417, 0.0754, 0.4433], ["In", 0.2112, 0.7617, 0.5395], ["O", 0.9879, 0.6627, 0.8674], ["O", 0.0407, 0.0063, 0.7134], ["La", 0.2858, 0.7629, 0.176], ["In", 0.5094, 0.193, 0.1991], ["In", 0.0086, 0.2753, 0.2361], ["O", 0.4157, 0.3302, 0.2712], ["In", 0.6536, 0.8129, 0.1258], ["In", 0.7705, 0.0476, 0.2588], ["O", 0.3241, 0.9022, 0.5744], ["O", 0.6441, 0.8164, 0.9516], ["O", 0.4722, 0.1502, 0.6318], ["O", 0.233, 0.2623, 0.5729], ["In", 0.9973, 0.727, 0.0422], ["O", 0.8252, 0.1305, 0.8847], ["O", 0.2837, 0.4907, 0.7281], ["In", 0.283, 0.3604, 0.1517], ["In", 0.3952, 0.085, 0.923], ["O", 0.7645, 0.7549, 0.4726], ["O", 0.8647, 0.8827, 0.888], ["O", 0.2049, 0.6644, 0.3599], ["In", 0.378, 0.3221, 0.6662], ["In", 0.3826, 0.9663, 0.4168], ["O", 0.4534, 0.1222, 0.3564], ["In", 0.8054, 0.5256, 0.2294], ["O", 0.68, 0.1999, 0.2046], ["O", 0.123, 0.1359, 0.986], ["In", 0.2504, 0.8491, 0.8815], ["O", 0.9126, 0.3064, 0.0708], ["O", 0.3814, 0.1624, 0.0882], ["O", 0.4883, 0.7384, 0.1139], ["O", 0.879, 0.5768, 0.0662], ["In", 0.6924, 0.4517, 0.6173], ["In", 0.2275, 0.0722, 0.1214], ["O", 0.1827, 0.4219, 0.3861], ["O", 0.1191, 0.6487, 0.135], ["O", 0.192, 0.2127, 0.2418], ["La", 0.5659, 0.7368, 0.4141], ["O", 0.7299, 0.1022, 0.4273], ["In", 0.5702, 0.1369, 0.4881], ["In", 0.9384, 0.1448, 0.7522], ["O", 0.7344, 0.5203, 0.7749], ["O", 0.4982, 0.7493, 0.7524], ["O", 0.2986, 0.3466, 0.9771], ["O", 0.1547, 0.9375, 0.2076], ["O", 0.06, 0.5801, 0.5914], ["In", 0.7622, 0.2168, 0.0431], ["O", 0.116, 0.4613, 0.8919], ["In", 0.1706, 0.2738, 0.8813], ["In", 0.4948, 0.7121, 0.9317], ["O", 0.547, 0.3749, 0.7201], ["In", 0.7103, 0.9739, 0.9003], ["O", 0.1692, 0.7639, 0.7309], ["In", 0.5462, 0.4194, 0.3853], ["O", 0.992, 0.2191, 0.4274], ["O", 0.88, 0.8284, 0.1308], ["O", 0.5671, 0.0831, 0.9105], ["O", 0.6456, 0.4431, 0.2354], ["In", 0.3159, 0.538, 0.421], ["O", 0.1102, 0.4134, 0.1554], ["O", 0.6967, 0.6731, 0.2405], ["In", 0.2917, 0.2508, 0.3993], ["O", 0.9312, 0.4241, 0.3028], ["O", 0.3193, 0.9469, 0.0204], ["O", 0.6305, 0.5879, 0.0026], ["O", 0.6462, 0.3117, 0.4888], ["La", 0.0604, 0.3747, 0.5525], ["O", 0.0627, 0.2649, 0.7386], ["O", 0.3556, 0.6599, 0.5448], ["In", 0.1194, 0.5882, 0.7589], ["O", 0.6538, 0.9712, 0.7245], ["O", 0.5768, 0.5649, 0.5494], ["In", 0.8228, 0.2473, 0.4805], ["O", 0.6691, 0.8986, 0.2743], ["O", 0.8066, 0.1488, 0.6363], ["O", 0.4035, 0.825, 0.325], ["In", 0.0797, 0.551, 0.2852], ["O", 0.8783, 0.9436, 0.3771], ["La", 0.7871, 0.6843, 0.862], ["In", 0.9973, 0.455, 0.0227], ["O", 0.7593, 0.0299, 0.0724]]}, "structure_after_r2scan": {"lattice_angstrom": [[11.504, -0.209, 0.182], [-0.209, 11.996, 0.085], [0.182, 0.085, 11.755]], "sites_fractional": [["In", 0.6261, 0.4728, 0.8805], ["O", 0.931, 0.0968, 0.2168], ["O", 0.6875, 0.3231, 0.9146], ["La", 0.0613, 0.0185, 0.3711], ["O", 0.9372, 0.633, 0.365], ["In", 0.9555, 0.7201, 0.5216], ["O", 0.3672, 0.9626, 0.7987], ["O", 0.4578, 0.567, 0.3273], ["La", 0.6422, 0.2, 0.7565], ["O", 0.8984, 0.8258, 0.6534], ["O", 0.0858, 0.8459, 0.9634], ["O", 0.3698, 0.487, 0.0826], ["O", 0.3193, 0.7031, 0.9552], ["In", 0.2947, 0.515, 0.9188], ["O", 0.4674, 0.5493, 0.8554], ["In", 0.4516, 0.5839, 0.6781], ["La", 0.961, 0.9753, 0.0547], ["In", 0.5207, 0.5562, 0.1558], ["La", 0.2542, 0.0667, 0.6515], ["O", 0.3197, 0.1987, 0.8114], ["In", 0.8325, 0.7644, 0.3076], ["O", 0.3901, 0.3868, 0.5009], ["O", 0.8573, 0.3884, 0.5819], ["La", 0.7724, 0.9496, 0.5421], ["O", 0.5658, 0.9514, 0.5077], ["In", 0.4938, 0.9022, 0.6784], ["O", 0.0887, 0.8447, 0.4837], ["In", 0.0111, 0.8708, 0.7864], ["O", 0.2609, 0.0844, 0.4397], ["In", 0.2473, 0.7773, 0.4947], ["O", 0.9387, 0.6917, 0.8519], ["O", 0.064, 0.036, 0.7322], ["La", 0.2797, 0.7768, 0.1752], ["In", 0.5183, 0.2318, 0.1948], ["In", 0.9982, 0.2645, 0.2409], ["O", 0.3908, 0.3234, 0.2857], ["In", 0.6754, 0.7997, 0.1172], ["In", 0.7505, 0.0363, 0.2517], ["O", 0.3431, 0.909, 0.5727], ["O", 0.6412, 0.8156, 0.9419], ["O", 0.4747, 0.1595, 0.6266], ["O", 0.2201, 0.2548, 0.5948], ["In", 0.9861, 0.6921, 0.0271], ["O", 0.8163, 0.133, 0.8869], ["O", 0.2944, 0.4747, 0.7301], ["In", 0.2747, 0.3467, 0.1473], ["In", 0.3999, 0.0851, 0.9288], ["O", 0.7607, 0.7485, 0.4872], ["O", 0.8663, 0.9106, 0.8831], ["O", 0.2137, 0.6577, 0.3573], ["In", 0.3783, 0.3226, 0.6726], ["In", 0.4055, 0.981, 0.4094], ["O", 0.5003, 0.1113, 0.3286], ["In", 0.7847, 0.4925, 0.2192], ["O", 0.6841, 0.1838, 0.1661], ["O", 0.1288, 0.0966, 0.9918], ["In", 0.2551, 0.8496, 0.8932], ["O", 0.9488, 0.2832, 0.0603], ["O", 0.3791, 0.1906, 0.0824], ["O", 0.4946, 0.7327, 0.1275], ["O", 0.8993, 0.5353, 0.0841], ["In", 0.6974, 0.4554, 0.6097], ["In", 0.2352, 0.0742, 0.1313], ["O", 0.1657, 0.4243, 0.4139], ["O", 0.1145, 0.6662, 0.1448], ["O", 0.1781, 0.2066, 0.2405], ["La", 0.5647, 0.7266, 0.4078], ["O", 0.7421, 0.1118, 0.4122], ["In", 0.5782, 0.1496, 0.4805], ["In", 0.9308, 0.1451, 0.7486], ["O", 0.7232, 0.5555, 0.7501], ["O", 0.5225, 0.74, 0.7385], ["O", 0.2008, 0.3613, 0.9818], ["O", 0.1528, 0.9407, 0.2152], ["O", 0.047, 0.5894, 0.6033], ["In", 0.7813, 0.2349, 0.0259], ["O", 0.1149, 0.5557, 0.917], ["In", 0.1547, 0.2287, 0.8831], ["In", 0.4994, 0.7054, 0.9383], ["O", 0.5554, 0.377, 0.7196], ["In", 0.7032, 0.9823, 0.9083], ["O", 0.1685, 0.788, 0.7428], ["In", 0.5355, 0.4217, 0.3923], ["O", 0.008, 0.2204, 0.4304], ["O", 0.8682, 0.787, 0.1282], ["O", 0.5737, 0.1008, 0.912], ["O", 0.6112, 0.4108, 0.2201], ["In", 0.3083, 0.533, 0.435], ["O", 0.1048, 0.4177, 0.1902], ["O", 0.6959, 0.6385, 0.2563], ["In", 0.2573, 0.2623, 0.4113], ["O", 0.8657, 0.3682, 0.3066], ["O", 0.3298, 0.951, 0.0341], ["O", 0.6321, 0.5885, 0.0104], ["O", 0.6485, 0.3182, 0.4797], ["La", 0.0601, 0.3857, 0.5903], ["O", 0.0333, 0.2875, 0.7753], ["O", 0.3628, 0.6584, 0.5464], ["In", 0.0853, 0.6303, 0.7647], ["O", 0.6625, 0.9546, 0.7292], ["O", 0.5759, 0.5517, 0.533], ["In", 0.8316, 0.2637, 0.4583], ["O", 0.6707, 0.8674, 0.2841], ["O", 0.8063, 0.1479, 0.6275], ["O", 0.3754, 0.826, 0.3494], ["In", 0.0801, 0.5603, 0.2877], ["O", 0.8866, 0.9217, 0.3698], ["La", 0.7544, 0.7412, 0.7825], ["In", 0.0324, 0.435, 0.0261], ["O", 0.7462, 0.975, 0.0838]]}, "run_times": ["r²SCAN and HSE06 on the channel's crystal in our DFT code (8 atoms): 8 s on 16 vCPUs (Intel Xeon).", "melt, quench and vibrations of the glass with PET-MAD, 6 runs (110 atoms): 834 to 1,153 s each on 4 vCPUs (Intel Xeon).", "r²SCAN relaxation of the glass in our DFT code, 6 runs (110 atoms): 163 to 472 s each on 16 vCPUs (AMD EPYC, Intel Xeon).", "levels of the glass in our DFT code, once with HSE06 and twice with dielectric-dependent PBE0, 6 runs (110 atoms): 335 to 518 s each on 16 vCPUs (AMD EPYC).", "melt and quench of the insulator on the channel with PET-MAD, 10 runs (280 atoms): 1,301 to 2,198 s each on 16 vCPUs (AMD EPYC).", "r²SCAN relaxation of the stack in our DFT code, 10 runs (376 atoms): 198 to 679 s each on 16 vCPUs (AMD EPYC, Intel Xeon)."]}